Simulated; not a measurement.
{"material": "amorphous Si₀.₆Ge₀.₄O₂ on monolayer MoS₂", "family": "amorphous insulators on monolayer channels", "design": {"channel": "MoS2", "host": "Si", "guest": "Ge", "share": 0.4, "nitrogen": 0}, "what": "one periodic stack of amorphous Si₀.₆Ge₀.₄O₂ and monolayer MoS₂, with two interfaces", "formula": "Mo12Ge17H8O88S24Si25", "method": "A stack is periodic, with one perfect trigonal prismatic sheet of 12 formula units between the two faces of a film of the insulator. The film was melted and quenched alone by the learned potential PET-MAD, with every mass set to 25 u, and four hydrogens on each face, which extra anions balance (two H₂O in an oxide). Restraints kept it within 21 Å, the anions apart, and each hydrogen on an anion near its face. That potential, with D3's dispersion, laid the sheet on the film and set the stack's height. Then r²SCAN+rVV10 relaxed its atoms for up to about eight steps at Γ, and r²SCAN at one other k-point lined up the sheet and the film's middle by the potentials at their atoms. The insulator's edges are medians over 6 cells of the glass alone, which PET-MAD quenched and r²SCAN relaxed. They are from PBE0 with 1/ε∞ of exact exchange, in one snapshot of PET-MAD's zero-point and 300 K vibrations. The sheet is cut from the 2H crystal, as r²SCAN+rVV10 relaxes that. Its edges are the free sheet's in HSE06, each moved as spin–orbit coupling moves r²SCAN's. The code is our DFT code, but for the crystal, the spin–orbit shifts and the glass's ε∞, which are VASP's.", "check_against_measurements": {"summary": "This method failed its check, against 20 barriers for holes by photoemission on MoS₂ and WS₂ of one or more layers. A change of insulator was 1.31 eV off (root mean square), where 0.5 was allowed and predicting no change gives 1.28. The values were 1.0 eV off, and the worst, one each of TiO₂ and ZnO, 2.5 eV. Three changes of channel on silica were 0.95 eV off, against 0.57. Six conduction edges by internal photoemission were from 0.4 eV too low to 1.4 eV too high. These figures are from before hydrogen was tethered to the anions in the melt. The channel's gap, which the barrier for electrons subtracts, is unchecked, as are the density, the permittivity and the bonds.", "properties": {}}, "caveats": ["The barriers rest on the dipoles of the film's faces, which the potential and the assumed amount of hydrogen set, and the standard errors leave that out. The potential feels no long-range field, and nothing keeps a film unpolarised. So a stack's barriers are for the film's middle, between faces whose own can differ by 2 eV. An insulator that is grown on a sheet may meet it quite differently, and its screening of the sheet's gap isn't included.", "A stack has a gap if r²SCAN gives it over 0.3 eV at its one k-point. The others are averaged in, and the mean is unsound if they are the majority.", "By our own rule, a cell is partly crystallised if its cations' strongest Bragg peak is over half a perfect crystal's. Glassy ones have 0.15 to 0.4 of it, and some lie between.", "The hybrid's gaps of these glasses can miss those of real films by about 2 eV either way. Silica's is 9.9 eV against a measured 8.9 (Afanas'ev and Stesmans, 2000).", "The quick quench leaves defects in some films, such as molecules of water, or silicon with under four anions."], "against_photoemission": "This very pair wasn't compared. In the check's SiO₂ on monolayer MoS₂, the insulator's conduction edge over the channel's valence edge is 1.41 eV above one group's measured value. In the check's SiO₂ on multilayer MoS₂, the insulator's conduction edge over the channel's valence edge is 0.97 eV above one group's measured value. This design may miss by another amount.", "this_stack": {"electron_barrier_ev": 3.819, "hole_barrier_ev": 2.635, "r2scan_gap_at_one_k_point_ev": 0.737}, "mean_of_all_stacks": {"electron_barrier_ev": 2.723, "hole_barrier_ev": 3.731, "percent_with_a_gap": 62.5}, "partly_crystallised": false, "strongest_bragg_peak_of_the_cations": 0.211, "closest_pair_across_without_hydrogen": {"atoms": "S–O", "angstrom": 2.87}, "hydrogens_on_no_anion": 0, "oxygens_with_two_or_more_hydrogens": 0, "silicons_with_under_four_anions": 0, "quench_ps": 14.4, "structure_from_learned_potential": {"lattice_angstrom": [[11.0, 0.0, 0.0], [-5.5, 9.526, 0.0], [0.0, 0.0, 28.202]], "sites_fractional": [["Mo", 0.1669, 0.6684, 0.055], ["S", 0.8338, 0.3358, 0.9993], ["S", 0.8339, 0.3364, 0.1095], ["Mo", 0.334, 0.0012, 0.0547], ["S", 0.0012, 0.6684, 0.9996], ["S", 0.9999, 0.6685, 0.11], ["Mo", 0.1675, 0.1686, 0.0539], ["S", 0.8327, 0.832, 0.0001], ["S", 0.8345, 0.8372, 0.1092], ["Mo", 0.3334, 0.503, 0.0552], ["S", 0.9994, 0.1686, 0.999], ["S", 0.002, 0.1686, 0.1086], ["Mo", 0.4996, 0.834, 0.0547], ["S", 0.1677, 0.503, 0.9997], ["S", 0.1661, 0.5017, 0.1101], ["Mo", 0.5, 0.335, 0.0546], ["S", 0.1675, 0.0011, 0.9992], ["S", 0.1673, 0.0026, 0.1096], ["Mo", 0.6656, 0.6677, 0.0551], ["S", 0.3338, 0.3383, 0.0], ["S", 0.3329, 0.3349, 0.1096], ["Mo", 0.8336, 0.0015, 0.054], ["S", 0.4996, 0.6681, 0.9998], ["S", 0.5, 0.6691, 0.1104], ["Mo", 0.6676, 0.1688, 0.0545], ["S", 0.3334, 0.8343, 0.9998], ["S", 0.3339, 0.8352, 0.11], ["Mo", 0.834, 0.5022, 0.0545], ["S", 0.501, 0.1682, 0.9997], ["S", 0.5008, 0.1688, 0.1098], ["Mo", 0.0008, 0.8344, 0.0547], ["S", 0.6665, 0.5019, 0.9996], ["S", 0.6667, 0.5012, 0.1098], ["Mo", 0.0006, 0.3359, 0.0544], ["S", 0.6658, 0.0006, 0.9993], ["S", 0.6671, 0.0014, 0.1091], ["O", 0.6843, 0.2728, 0.5883], ["O", 0.536, 0.7229, 0.7066], ["O", 0.3622, 0.0576, 0.3844], ["Si", 0.0795, 0.4425, 0.7723], ["O", 0.8465, 0.8476, 0.7918], ["Ge", 0.0135, 0.4489, 0.4755], ["Si", 0.0848, 0.5217, 0.2762], ["O", 0.0646, 0.312, 0.7406], ["Si", 0.1821, 0.3109, 0.7046], ["Si", 0.9039, 0.742, 0.8107], ["Ge", 0.7654, 0.5056, 0.3353], ["O", 0.8642, 0.1846, 0.195], ["O", 0.1045, 0.2049, 0.8909], ["O", 0.359, 0.4446, 0.8698], ["O", 0.7432, 0.0468, 0.2774], ["O", 0.7108, 0.1887, 0.7742], ["O", 0.9696, 0.6982, 0.683], ["O", 0.2312, 0.1996, 0.7199], ["Ge", 0.6943, 0.0939, 0.7202], ["Si", 0.4898, 0.0246, 0.382], ["O", 0.0642, 0.3194, 0.4815], ["Si", 0.4122, 0.6567, 0.2789], ["O", 0.2301, 0.531, 0.6001], ["O", 0.7568, 0.4139, 0.7107], ["Si", 0.0139, 0.9907, 0.4532], ["O", 0.0037, 0.8821, 0.2636], ["Si", 0.3262, 0.1892, 0.7617], ["O", 0.4659, 0.6517, 0.3335], ["O", 0.0966, 0.9539, 0.4131], ["O", 0.8941, 0.6302, 0.3724], ["O", 0.6294, 0.1475, 0.4072], ["O", 0.8639, 0.409, 0.5131], ["O", 0.6742, 0.8818, 0.3773], ["O", 0.054, 0.5482, 0.7396], ["O", 0.5328, 0.2617, 0.6626], ["O", 0.9596, 0.3911, 0.8138], ["O", 0.4264, 0.6961, 0.8504], ["O", 0.8396, 0.6097, 0.7754], ["O", 0.3592, 0.7511, 0.7677], ["O", 0.038, 0.1404, 0.2627], ["O", 0.4409, 0.88, 0.4114], ["Si", 0.7336, 0.8014, 0.502], ["Ge", 0.9094, 0.5701, 0.7258], ["O", 0.1167, 0.2707, 0.6533], ["O", 0.3841, 0.9109, 0.8386], ["Si", 0.1997, 0.9799, 0.3687], ["O", 0.7487, 0.8515, 0.5565], ["Si", 0.4581, 0.5634, 0.4826], ["O", 0.3463, 0.7895, 0.5701], ["O", 0.3898, 0.2353, 0.9058], ["O", 0.5985, 0.4923, 0.3392], ["O", 0.5203, 0.0093, 0.3264], ["Si", 0.4785, 0.5626, 0.7249], ["O", 0.1221, 0.6727, 0.421], ["O", 0.8385, 0.9375, 0.9012], ["Si", 0.5926, 0.176, 0.632], ["Ge", 0.9047, 0.182, 0.255], ["O", 0.944, 0.5416, 0.6095], ["O", 0.1278, 0.5787, 0.5221], ["Si", 0.0579, 0.6677, 0.368], ["O", 0.516, 0.9805, 0.7217], ["O", 0.4764, 0.5554, 0.7831], ["O", 0.6248, 0.9035, 0.8069], ["O", 0.185, 0.0691, 0.3246], ["Si", 0.0393, 0.0199, 0.2962], ["O", 0.0611, 0.61, 0.2341], ["O", 0.8268, 0.5632, 0.277], ["Ge", 0.8644, 0.3887, 0.5735], ["Ge", 0.122, 0.3493, 0.599], ["O", 0.6251, 0.6315, 0.4962], ["O", 0.8462, 0.695, 0.8639], ["O", 0.5393, 0.0615, 0.2321], ["Si", 0.579, 0.6101, 0.3116], ["O", 0.2184, 0.4962, 0.8034], ["O", 0.6591, 0.8786, 0.4743], ["Si", 0.7786, 0.9448, 0.7852], ["O", 0.4797, 0.8186, 0.2622], ["O", 0.4532, 0.0236, 0.6197], ["O", 0.8203, 0.1906, 0.8822], ["O", 0.8907, 0.8516, 0.48], ["Si", 0.3702, 0.5435, 0.8259], ["O", 0.7779, 0.7074, 0.2026], ["Si", 0.269, 0.6274, 0.5514], ["Ge", 0.5518, 0.8139, 0.424], ["O", 0.8542, 0.1877, 0.3616], ["Ge", 0.8449, 0.7258, 0.26], ["Ge", 0.8482, 0.8849, 0.6092], ["O", 0.4566, 0.6328, 0.4314], ["O", 0.4982, 0.5783, 0.2583], ["O", 0.9749, 0.3562, 0.2709], ["O", 0.8804, 0.378, 0.4269], ["O", 0.0728, 0.8015, 0.807], ["O", 0.7441, 0.3422, 0.3442], ["O", 0.3641, 0.3926, 0.4787], ["O", 0.3235, 0.7714, 0.6639], ["Ge", 0.2418, 0.9326, 0.8207], ["O", 0.3872, 0.6122, 0.5228], ["Ge", 0.8263, 0.223, 0.82], ["O", 0.2714, 0.2333, 0.8084], ["Si", 0.573, 0.9859, 0.2758], ["O", 0.1976, 0.2792, 0.5621], ["O", 0.4928, 0.2883, 0.7521], ["O", 0.946, 0.2921, 0.5888], ["Ge", 0.2761, 0.2606, 0.8688], ["Ge", 0.9274, 0.1101, 0.8815], ["O", 0.2097, 0.011, 0.8704], ["O", 0.1428, 0.5542, 0.4297], ["O", 0.9237, 0.98, 0.3362], ["O", 0.3181, 0.4682, 0.7069], ["Ge", 0.1914, 0.2813, 0.5], ["O", 0.1347, 0.1054, 0.4877], ["O", 0.5786, 0.5104, 0.7014], ["Si", 0.4521, 0.8224, 0.8153], ["O", 0.1517, 0.8252, 0.3476], ["O", 0.7335, 0.7413, 0.3012], ["O", 0.9, 0.755, 0.5989], ["O", 0.7138, 0.1628, 0.6643], ["O", 0.7882, 0.0059, 0.7322], ["Ge", 0.8409, 0.0288, 0.3771], ["Si", 0.9958, 0.703, 0.6248], ["O", 0.2481, 0.5623, 0.2694], ["O", 0.8921, 0.0934, 0.8156], ["O", 0.9358, 0.0663, 0.429], ["Si", 0.783, 0.2694, 0.3882], ["Si", 0.3232, 0.8595, 0.6167], ["O", 0.1607, 0.8244, 0.6161], ["Ge", 0.431, 0.8014, 0.7107], ["Si", 0.5924, 0.3704, 0.7065], ["O", 0.2952, 0.0306, 0.7691], ["O", 0.0677, 0.5638, 0.3297], ["H", 0.6764, 0.653, 0.2053], ["H", 0.8011, 0.0901, 0.1842], ["H", 0.612, 0.1542, 0.2235], ["H", 0.1464, 0.6769, 0.2186], ["H", 0.8388, 0.7636, 0.8832], ["H", 0.2777, 0.0315, 0.8954], ["H", 0.453, 0.3238, 0.921], ["H", 0.77, 0.9241, 0.9255]]}, "structure_after_r2scan": {"lattice_angstrom": [[11.0, 0.0, 0.0], [-5.5, 9.526, 0.0], [0.0, 0.0, 28.202]], "sites_fractional": [["Mo", 0.1295, 0.6567, 0.0511], ["S", 0.7956, 0.3242, 0.9953], ["S", 0.7986, 0.3248, 0.1063], ["Mo", 0.2966, 0.9895, 0.0512], ["S", 0.9633, 0.6561, 0.9954], ["S", 0.9631, 0.6579, 0.1064], ["Mo", 0.1304, 0.1566, 0.0489], ["S", 0.7924, 0.8197, 0.9957], ["S", 0.7975, 0.8256, 0.1056], ["Mo", 0.296, 0.4903, 0.0512], ["S", 0.962, 0.1574, 0.9934], ["S", 0.9654, 0.1569, 0.104], ["Mo", 0.463, 0.8232, 0.0514], ["S", 0.1311, 0.4917, 0.9952], ["S", 0.1282, 0.489, 0.1064], ["Mo", 0.4631, 0.3228, 0.0511], ["S", 0.1311, 0.9887, 0.9946], ["S", 0.129, 0.991, 0.1055], ["Mo", 0.6284, 0.6559, 0.0515], ["S", 0.2989, 0.3264, 0.9956], ["S", 0.2945, 0.3213, 0.1059], ["Mo", 0.7964, 0.9903, 0.0497], ["S", 0.4625, 0.6568, 0.9961], ["S", 0.4622, 0.6563, 0.1071], ["Mo", 0.6311, 0.1576, 0.0513], ["S", 0.2968, 0.823, 0.9958], ["S", 0.2959, 0.823, 0.1068], ["Mo", 0.7967, 0.4903, 0.051], ["S", 0.4642, 0.1556, 0.9965], ["S", 0.4635, 0.1565, 0.1068], ["Mo", 0.9632, 0.8234, 0.0502], ["S", 0.6292, 0.4899, 0.9959], ["S", 0.6295, 0.4893, 0.1066], ["Mo", 0.9632, 0.3242, 0.0499], ["S", 0.628, 0.9898, 0.9954], ["S", 0.6318, 0.9905, 0.1062], ["O", 0.7036, 0.2857, 0.5922], ["O", 0.5596, 0.7316, 0.7063], ["O", 0.3583, 0.0535, 0.3824], ["Si", 0.1033, 0.4504, 0.7731], ["O", 0.8774, 0.8602, 0.7939], ["Ge", 0.0168, 0.4477, 0.4755], ["Si", 0.0745, 0.5109, 0.2778], ["O", 0.0876, 0.3199, 0.7413], ["Si", 0.2049, 0.3199, 0.7049], ["Si", 0.934, 0.753, 0.8112], ["Ge", 0.7579, 0.5037, 0.3367], ["O", 0.8479, 0.1744, 0.1931], ["O", 0.1285, 0.2168, 0.8931], ["O", 0.3854, 0.458, 0.8698], ["O", 0.7329, 0.0356, 0.2761], ["O", 0.736, 0.1972, 0.7768], ["O", 0.9895, 0.7067, 0.6849], ["O", 0.2565, 0.2109, 0.721], ["Ge", 0.7209, 0.1033, 0.7226], ["Si", 0.4867, 0.0212, 0.3834], ["O", 0.0685, 0.3188, 0.4792], ["Si", 0.4014, 0.6472, 0.2812], ["O", 0.2498, 0.5356, 0.6029], ["O", 0.7782, 0.4201, 0.7132], ["Si", 0.0173, 0.9927, 0.4504], ["O", 0.9905, 0.8715, 0.262], ["Si", 0.3489, 0.2005, 0.7635], ["O", 0.4582, 0.6499, 0.3359], ["O", 0.0941, 0.9508, 0.4098], ["O", 0.8892, 0.6332, 0.3718], ["O", 0.6262, 0.1461, 0.408], ["O", 0.8722, 0.4139, 0.5144], ["O", 0.6735, 0.8796, 0.3785], ["O", 0.0757, 0.5554, 0.7408], ["O", 0.5507, 0.262, 0.6676], ["O", 0.9857, 0.3988, 0.8154], ["O", 0.4524, 0.7077, 0.8507], ["O", 0.8644, 0.6198, 0.7766], ["O", 0.3853, 0.7604, 0.7686], ["O", 0.0261, 0.1307, 0.2594], ["O", 0.4406, 0.8799, 0.4145], ["Si", 0.7413, 0.803, 0.5014], ["Ge", 0.9314, 0.5772, 0.7271], ["O", 0.1388, 0.2773, 0.6538], ["O", 0.4151, 0.9251, 0.8385], ["Si", 0.1965, 0.9746, 0.3654], ["O", 0.7653, 0.855, 0.5559], ["Si", 0.4655, 0.5648, 0.4831], ["O", 0.3552, 0.7919, 0.5712], ["O", 0.4159, 0.2474, 0.9034], ["O", 0.5915, 0.4906, 0.3428], ["O", 0.5172, 0.9999, 0.3283], ["Si", 0.5017, 0.5713, 0.7248], ["O", 0.1116, 0.6726, 0.4215], ["O", 0.8664, 0.9437, 0.8999], ["Si", 0.6132, 0.1827, 0.6347], ["Ge", 0.8922, 0.1725, 0.2529], ["O", 0.9637, 0.5535, 0.6108], ["O", 0.1348, 0.5665, 0.5261], ["Si", 0.051, 0.6644, 0.3676], ["O", 0.5428, 0.988, 0.7243], ["O", 0.5015, 0.5661, 0.783], ["O", 0.6533, 0.9137, 0.8079], ["O", 0.1789, 0.0607, 0.3207], ["Si", 0.0306, 0.0128, 0.2937], ["O", 0.0562, 0.6014, 0.2352], ["O", 0.8099, 0.5556, 0.2773], ["Ge", 0.8822, 0.4, 0.575], ["Ge", 0.1367, 0.3549, 0.5999], ["O", 0.6329, 0.6326, 0.4965], ["O", 0.881, 0.704, 0.8648], ["O", 0.5238, 0.0506, 0.2346], ["Si", 0.57, 0.6061, 0.3146], ["O", 0.2437, 0.5059, 0.8033], ["O", 0.6624, 0.8789, 0.4759], ["Si", 0.8096, 0.9577, 0.7877], ["O", 0.4682, 0.8079, 0.2627], ["O", 0.4755, 0.0296, 0.6213], ["O", 0.842, 0.2027, 0.8847], ["O", 0.8956, 0.8535, 0.4775], ["Si", 0.3959, 0.5561, 0.8257], ["O", 0.7577, 0.6984, 0.203], ["Si", 0.2805, 0.6284, 0.5535], ["Ge", 0.5537, 0.8152, 0.4256], ["O", 0.8472, 0.1842, 0.3604], ["Ge", 0.828, 0.718, 0.2601], ["Ge", 0.8617, 0.8922, 0.6091], ["O", 0.4615, 0.6338, 0.4324], ["O", 0.4872, 0.5682, 0.2616], ["O", 0.9643, 0.3469, 0.2699], ["O", 0.8814, 0.3735, 0.4276], ["O", 0.1022, 0.8123, 0.8057], ["O", 0.7397, 0.3415, 0.3456], ["O", 0.3695, 0.3946, 0.4791], ["O", 0.3454, 0.7801, 0.6652], ["Ge", 0.2703, 0.9427, 0.8209], ["O", 0.3998, 0.6171, 0.5241], ["Ge", 0.8527, 0.2311, 0.8222], ["O", 0.286, 0.2379, 0.8098], ["Si", 0.5628, 0.9742, 0.277], ["O", 0.2001, 0.2785, 0.5607], ["O", 0.516, 0.3037, 0.7561], ["O", 0.9606, 0.3016, 0.592], ["Ge", 0.2984, 0.275, 0.8696], ["Ge", 0.949, 0.1227, 0.8881], ["O", 0.2354, 0.0141, 0.8716], ["O", 0.1455, 0.563, 0.432], ["O", 0.9181, 0.9766, 0.3345], ["O", 0.3405, 0.4778, 0.7073], ["Ge", 0.1955, 0.2819, 0.4986], ["O", 0.1402, 0.1073, 0.4845], ["O", 0.6013, 0.5178, 0.7017], ["Si", 0.4808, 0.8345, 0.8155], ["O", 0.1498, 0.8191, 0.3448], ["O", 0.723, 0.7381, 0.3026], ["O", 0.9187, 0.7663, 0.6016], ["O", 0.7362, 0.1701, 0.6665], ["O", 0.8195, 0.0198, 0.7348], ["Ge", 0.8392, 0.0279, 0.3761], ["Si", 0.0152, 0.714, 0.6267], ["O", 0.2373, 0.5489, 0.2737], ["O", 0.9181, 0.1034, 0.8198], ["O", 0.9392, 0.0689, 0.4268], ["Si", 0.7805, 0.2676, 0.3888], ["Si", 0.3418, 0.8671, 0.618], ["O", 0.1804, 0.8358, 0.6192], ["Ge", 0.4549, 0.8101, 0.7114], ["Si", 0.614, 0.3776, 0.7093], ["O", 0.3235, 0.0436, 0.77], ["O", 0.0545, 0.5526, 0.3312], ["H", 0.6565, 0.6415, 0.2071], ["H", 0.7555, 0.0947, 0.1875], ["H", 0.5583, 0.1497, 0.2387], ["H", 0.1247, 0.7006, 0.2358], ["H", 0.8852, 0.7766, 0.885], ["H", 0.3082, 0.0414, 0.8955], ["H", 0.4876, 0.3363, 0.9163], ["H", 0.8097, 0.914, 0.9287]]}, "definitions": "The barrier for holes is the channel's valence edge less the insulator's, and that for electrons is the insulator's conduction edge less the channel's. By our own rule, the glass's valence edge passes over one filled level for every 20 anions, which in oxides usually puts it 0.2 to 0.7 eV under the highest, and with nitrogen can put it further. Its conduction edge passes over up to as many empty levels that are spread over fewer than ten atoms.", "run_times": ["r²SCAN and HSE06 on the channel in our DFT code, 2 runs (3 to 12 atoms): 8 to 30 s each on 16 vCPUs (AMD EPYC, Intel Xeon).", "melt, quench and vibrations of the glass with PET-MAD, 6 runs (114 atoms): 1,279 to 2,424 s each on 4 vCPUs (AMD EPYC, Intel Xeon).", "r²SCAN relaxation of the glass in our DFT code, 6 runs (114 atoms): 92 to 279 s each on 16 vCPUs (AMD EPYC, Intel Xeon).", "levels of the glass in our DFT code, once with HSE06 and twice with dielectric-dependent PBE0, 6 runs (114 atoms): 265 to 495 s each on 16 vCPUs (AMD EPYC, Intel Xeon).", "melt and quench of the film with PET-MAD, 16 runs (138 atoms): 881 to 2,428 s each on 4 vCPUs (AMD EPYC, Intel Xeon).", "relaxation of the sheet on the film with PET-MAD and D3, 16 runs (174 atoms): 375 to 649 s each on 4 vCPUs (AMD EPYC, Intel Xeon).", "r²SCAN+rVV10 relaxation of the stack in our DFT code, 16 runs (174 atoms): 62 to 186 s each on 16 vCPUs (AMD EPYC, Intel Xeon)."]}